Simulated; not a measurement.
{"formula": "Fe5Pd2Pt5", "space_group": "C2/m", "property": "band gap", "method": {"name": "HSE06, without phonons or spin–orbit coupling", "program": "dft", "known_error": "In our tests HSE06 closed several narrow gaps, of up to 0.3 eV, and an optical one of 0.75 eV. A zero can also be false where the real crystal has a lower symmetry."}, "notes": ["The remaining notes are on the crystal's structure and ground state.", "r²SCAN puts the magnetic metals Cr, Fe and Co too low in energy beside many of their compounds, so one that has been made can seem unstable, most of all where that element is among its competing phases.", "r²SCAN can give a metal moments that are too large, or that the real one lacks, and can choose the wrong order."], "caution": "The crystal's structure or ground state is in some doubt; see the notes after the results.", "structure": {"cell": {"a": 13.655, "b": 2.772, "c": 10.663, "beta": 122.55}, "sites": [["Fe", "2a", 0, 0, 0], ["Fe", "4i", 0.1607, 0, 0.4827], ["Fe", "4i", 0.2842, 0, 0.2795], ["Pd", "4i", 0.0711, 0, 0.7607], ["Pt", "2d", 0, 0.5, 0.5], ["Pt", "4i", 0.3245, 0, 0.9668], ["Pt", "4i", 0.3846, 0, 0.7481]], "relaxed_in": "r²SCAN", "starting_structure": "a calculated one from the Alexandria database"}, "values": {"band_gap_eV": 0.0}, "ground_state": {"method": "r²SCAN", "program": "dft", "energy_above_hull_meV_per_atom": 66, "band_gap_eV": 0.0, "band_gap_with_spin_orbit_eV": 0.0, "magnetic_order": "ferromagnetic"}, "notes_on_the_results": {"notes": ["Neither spin has a gap at the Fermi level in HSE06.", "The remaining notes are on the crystal's structure and ground state.", "The crystal's relaxation moved far from the starting structure."]}, "run_times": {"this_property": ["HSE06 single point with band energies (12 atoms, 120 k-points, bands at 10 k-points, spin-polarised): 5.4 min on 16 vCPUs (Intel Xeon).", "HSE06 single point (12 atoms, 120 k-points, spin-polarised): 3.9 min on 16 vCPUs (Intel Xeon).", "Together these used 2.5 vCPU-hours."]}}